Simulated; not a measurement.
{"formula": "SrPuO2(SeO3)2", "space_group": "P-1", "property": "refractive index and optical absorption", "method": {"name": "r²SCAN by independent particles, moved to HSE06's gap, without excitons, local fields, phonons or spin–orbit coupling", "program": "dft", "known_error": "We have no test on magnets, and in our tests on 54 other crystals with direct gaps over 1.2 eV, it missed the refractive index measured below the gap by 3% on average."}, "notes": ["Spin–orbit coupling, which is left out, splits a partly filled f shell, and may change the gap and this spectrum markedly.", "The onsets share the error of HSE06's gap. We have no test on such magnets, and in our tests on four magnetic dioxides of actinides HSE06 missed the measured gap by 0.3 eV on average.", "Coordinates of k are in the reciprocal axes of the conventional cell.", "The remaining notes are on the crystal's structure and ground state.", "A partly filled 5f shell has several states in r²SCAN, and a calculation can end in one that is up to 0.1 eV per atom above the lowest, with another gap and another ranking of the magnetic orders.", "r²SCAN puts the filled 5f levels of plutonium too high and the empty ones too low, so the real gap may be much wider than r²SCAN's, as it was by 1.5 to 2 eV in our tests of three dioxides.", "r²SCAN can choose the wrong magnetic order, or give one to a crystal that really has none."], "caution": "The crystal's structure or ground state is in some doubt; see the notes after the results.", "values": {"refractive_index_at_long_wavelengths": 1.88, "electronic_permittivity": 3.53, "refractive_index_at_589_nm": 1.95, "refractive_index_at_589_nm_by_polarisation": {"at 25° from c": 1.89, "at 22° from a": 1.95, "at 18° from b": 2.01}, "birefringence_at_long_wavelengths": 0.099, "birefringence_at_589_nm": 0.128, "abbe_number": null, "onset_of_direct_absorption_at_1_per_μm_eV": 2.65, "onset_above_band_gap_eV": 0.09, "onset_of_direct_absorption_at_10_per_μm_eV": 3.78, "direct_absorption_at_589_nm_per_μm": 0, "efficiency_of_an_ideal_solar_cell_0.5_μm_thick_by_direct_absorption_percent": 9.1}, "structure": {"cell": {"a": 5.785, "b": 6.771, "c": 11.297, "alpha": 104.9, "beta": 94.7, "gamma": 108.97}, "sites": [["Sr", "2i", 0.165, 0.2539, 0.444], ["Pu", "2i", 0.3346, 0.7412, 0.8348], ["Se", "2i", 0.2022, 0.1947, 0.8777], ["Se", "2i", 0.2243, 0.692, 0.3429], ["O", "2i", 0.0563, 0.5148, 0.6534], ["O", "2i", 0.077, 0.6694, 0.9065], ["O", "2i", 0.1688, 0.9789, 0.7514], ["O", "2i", 0.1845, 0.8994, 0.4463], ["O", "2i", 0.381, 0.4138, 0.8392], ["O", "2i", 0.4079, 0.187, 0.2401], ["O", "2i", 0.4196, 0.6202, 0.4252], ["O", "2i", 0.4129, 0.136, 0.9665]], "relaxed_in": "r²SCAN", "starting_structure": "a guess, made by putting other elements into another crystal's structure, and relaxing or resizing it with learned potentials"}, "ground_state": {"method": "r²SCAN", "program": "dft", "energy_above_hull_meV_per_atom": 32, "magnetic_order": "ferromagnetic", "kind_of_order_is_decided_in_this_method": false}, "notes_on_the_results": {"notes": ["Every transition is moved up by 1.22 eV, which makes the least direct gap 2.62 eV, as in HSE06. The band gap in HSE06 is 2.56 eV, and without phonons nothing is absorbed between the two.", "The transition across r²SCAN's least direct gap, at a point near k = (0.2, 0.1, −0.38), is forbidden or nearly so: its Kane energy 2|p|²/m is under 0.01 eV. No transition at that point up to 3.0 eV higher has a mean Kane energy of 1 eV.", "Some polarisation reaches 1 per μm at 2.63 eV, and at 3.01 eV all of them do, a spread of 0.38 eV. The first polarisation lies at 58° from b and the last at 38° from a, 90° apart.", "Up to 10 eV, the mean ε₂, smoothed by 0.1 eV, has peaks of 1.4 at 4.0 eV, 1.2 at 4.8 eV, 3.8 at 7.2 eV and 3.4 at 8.2 eV.", "The mean index rises by 0.0967 from 656 to 486 nm, for an Abbe number of 9.8, which doesn't count, since the crystal absorbs at or near those wavelengths.", "Sunlight (AM1.5G) offers 5.5 mA/cm² above the band gap of 2.56 eV, of which a film 500 nm thick on a mirror, with no reflection at its front, absorbs 4.4 by direct transitions. With only the radiative loss of a perfect absorber with that gap, a film's efficiency would be 9.1%.", "In a magnet one shift for all transitions is crude, and those within an ion's own shell, which colour many such crystals, are missing. Local fields, which are strong in a molecule or a molecular ion, would lower the index most along its bonds, and can halve the birefringence. With Pu, spin–orbit coupling could lower the edge by anything from almost nothing to about 1.2 eV, and no value from this spectrum is corrected for that. If p, d or f levels of Pu form a band edge, spin–orbit coupling mixes them, which can brighten a weak or forbidden transition, though not one that parity forbids, and can shrink the spread between polarisations. r²SCAN misplaces the f levels of Pu, so the transitions from or to them are unreliable.", "The remaining notes are on the crystal's structure and ground state.", "The ground state's moments on plutonium are the spins alone, without the orbital moments that spin–orbit coupling brings. The real moments on plutonium, and their order, may be quite different, or they may vanish.", "The magnetic order is undecided, since the lowest states are too close to rank with confidence."]}, "run_times": {"this_property": ["HSE06 single point with band energies, 2 runs (24 atoms, 24 k-points, bands at 5 k-points, spin-polarised): 20 to 25 min each on 16 vCPUs (Intel Xeon).", "PBEsol+U single point, 2 runs (24 atoms, 8 k-points, spin-polarised): 27 to 77 s each on 4 vCPUs (Intel Xeon).", "PBEsol+U search for the lowest filling of the orbitals (24 atoms, 8 k-points, spin-polarised, light settings): 2.0 min on 4 vCPUs (Intel Xeon).", "r²SCAN single point with independent-particle optics, 2 runs (24 atoms, 120 k-points, spin-polarised): 3.0 min (1 k-point for the optics, 67 empty bands) and 20 min (115 empty bands, k·p interpolation between the k-points) on 16 vCPUs (Intel Xeon).", "Together these used 18 vCPU-hours."]}}